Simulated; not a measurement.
{"formula": "Ni8Pd6Cu", "space_group": "P-1", "property": "electric field gradients and quadrupole couplings", "method": {"name": "r²SCAN", "program": "our DFT code", "known_error": "In our tests on 74 crystals, none a known magnet or with a U, 83 quadrupole couplings lay typically 10% from the measured ones, but small ones can be far off, and in four salts with nearly degenerate d orbitals Fe's Mössbauer splittings were mostly 1.6 to 3 times too large."}, "notes": ["The gradients are for atoms at rest. Vzz is the tensor's principal value of largest size. A coupling is the size of eQVzz/h, for the isotope's tabulated quadrupole moment Q (Stone, IAEA, INDC(NDS)-0833, 2021). A site's number counts its element's sites in the structure's order.", "The gradient at Ni1, Ni2, Ni3 and Ni4 is less sure than the known error says. In our repeats of gradients over 0.3 × 10²¹ V/m² that passed our other checks, our DFT code's and VASP's sizes differed by over a quarter at 17 of 48 sites of Ni and 12 of 44 of Ir, against 4% of all others.", "The gradients are those of the magnetic state, whose order, uneven filling of the orbitals or slight distortion can give a site a gradient or an asymmetry that the structure's symmetry forbids. Where it makes a site's atoms differ, the largest is given. An NQR line leaves out the hyperfine field of that order, which would split it.", "The remaining notes are on the crystal's structure and ground state.", "r²SCAN can give a metal moments that are too large, or that the real one lacks, and can choose the wrong order."], "caution": "Some of these results are doubtful; see the notes after them.", "structure": {"cell": {"a": 5.712, "b": 5.875, "c": 5.879, "alpha": 95.05, "beta": 106.31, "gamma": 91.84}, "sites": [["Ni", "2i", 0.0002, 0.6653, 0.665], ["Ni", "2i", 0.3938, 0.4759, 0.6554], ["Ni", "2i", 0.3942, 0.1453, 0.3234], ["Ni", "2i", 0.398, 0.8093, 0.9868], ["Pd", "2i", 0.2139, 0.407, -0.0008], ["Pd", "2i", 0.2158, 0.0718, 0.665], ["Pd", "2i", 0.2161, 0.7378, 0.3343], ["Cu", "1a", 0, 0, 0]], "relaxed_in": "r²SCAN", "starting_structure": "a calculated one from the Alexandria database"}, "values": {"sites": {"Ni1": {"Vzz_1e21_V_per_m2": -1.93, "asymmetry": 0.05, "isotope": "61Ni", "quadrupole_coupling_size_MHz": 7.57, "highest_NQR_line_MHz": 3.79}, "Ni2": {"Vzz_1e21_V_per_m2": -1.63, "asymmetry": 0.04, "isotope": "61Ni", "quadrupole_coupling_size_MHz": 6.38, "highest_NQR_line_MHz": 3.19}, "Ni3": {"Vzz_1e21_V_per_m2": 0.92, "asymmetry": 0.8, "isotope": "61Ni", "quadrupole_coupling_size_MHz": 3.62, "highest_NQR_line_MHz": 1.99}, "Ni4": {"Vzz_1e21_V_per_m2": -0.7, "asymmetry": 0.36, "isotope": "61Ni", "quadrupole_coupling_size_MHz": 2.72, "highest_NQR_line_MHz": 1.39}, "Pd1": {"Vzz_1e21_V_per_m2": 2.05, "asymmetry": 0.61, "isotope": "105Pd", "quadrupole_coupling_size_MHz": 32.7, "highest_NQR_line_MHz": 9.22}, "Pd2": {"Vzz_1e21_V_per_m2": 1.97, "asymmetry": 0.33, "isotope": "105Pd", "quadrupole_coupling_size_MHz": 31.5, "highest_NQR_line_MHz": 9.25}, "Pd3": {"Vzz_1e21_V_per_m2": 2.17, "asymmetry": 0.05, "isotope": "105Pd", "quadrupole_coupling_size_MHz": 34.6, "highest_NQR_line_MHz": 10.4}, "Cu": {"Vzz_1e21_V_per_m2": -1.05, "asymmetry": 0.48, "Vzz_axis": "at 82° to its shortest bond (to Ni)", "isotope": "63Cu", "quadrupole_coupling_size_MHz": 5.61, "highest_NQR_line_MHz": 2.91}}}, "ground_state": {"method": "r²SCAN", "program": "our DFT code", "energy_above_hull_meV_per_atom": 62, "magnetic_order": "ferromagnetic"}, "notes_on_the_results": {"notes": ["By Löwdin's projections, Cu's d orbitals hold 9.77 electrons, and dxy + dx²−y² − (dxz + dyz)/2 − dz² is −0.01, with z along the axis of Vzz. These counts move charge from anions to cations, so they compare only between sites with like neighbours, and to about 0.03 electron. A positive imbalance makes Vzz more positive, but uneven p orbitals, which aren't counted, often outweigh it.", "The gradient at Pd1, Pd2 and Pd3 is what is left of large parts that cancel. In our repeats of gradients over 0.3 × 10²¹ V/m² that passed our other checks, our DFT code's and VASP's sizes differed by over a quarter at 3 of 36 sites of Pd and 12 of 55 of Pt.", "At Ni1, Ni2, Ni3, Ni4, Pd1, Pd2 and Pd3, a coarser mesh of k-points may change the gradient by up to a quarter, or by 0.04 × 10²¹ V/m² where it is small."]}, "run_times": {"this_property": ["Our DFT code, r²SCAN single point with electric field gradients, 2 runs (15 atoms, spin-polarised): 5.8 min (490 k-points) and 15 min (1,056 k-points) on 16 vCPUs (Intel Xeon).", "Our DFT code, r²SCAN single point (15 atoms, 490 k-points, spin-polarised): 7.8 min on 16 vCPUs (Intel Xeon).", "Together these used 7.5 vCPU-hours."]}}